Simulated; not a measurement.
{"formula": "KPbPS4", "space_group": "Pnma", "property": "electric field gradients and quadrupole couplings", "method": {"name": "r²SCAN+rVV10", "program": "dft", "known_error": "In our tests on 74 crystals, 83 quadrupole couplings of various elements lay typically 10% from the measured ones, and within 25% four times in five, though small ones can be far off."}, "notes": ["The gradients are for atoms at rest. Vzz is the tensor's principal value of largest size. A coupling is the size of eQVzz/h, for the isotope's tabulated quadrupole moment Q (Stone, IAEA, INDC(NDS)-0833, 2021). A site's number counts its element's sites in the structure's order.", "Spin–orbit coupling is left out, which can move the gradients at and beside Pb. In our tests it moved some heavy elements' by next to nothing, and Bi's in Bi₂Se₃ by over half.", "We haven't compared a gradient at Pb with measurement, so the known error doesn't cover it.", "The remaining notes are on the crystal's structure and ground state.", "The gap in r²SCAN+rVV10 is typically 20 to 30% too narrow, by our tests.", "With spin–orbit coupling a gap in r²SCAN+rVV10 is usually too narrow, so it needn't be nearer the real one than the gap without."], "values": {"sites": {"K": {"Vzz_1e21_V_per_m2": 1.74, "asymmetry": 0.25, "Vzz_axis": "towards a neighbouring S", "isotope": "39K", "quadrupole_coupling_size_MHz": 2.54, "highest_NQR_line_MHz": 1.28}, "Pb": {"Vzz_1e21_V_per_m2": 15.0, "asymmetry": 0.52}, "P": {"Vzz_1e21_V_per_m2": 0.88, "asymmetry": 0.4}, "S1": {"Vzz_1e21_V_per_m2": 16.3, "asymmetry": 0.21, "isotope": "33S", "quadrupole_coupling_size_MHz": 27.4, "highest_NQR_line_MHz": 13.8}, "S2": {"Vzz_1e21_V_per_m2": 17.5, "asymmetry": 0.28, "isotope": "33S", "quadrupole_coupling_size_MHz": 29.4, "highest_NQR_line_MHz": 14.9}, "S3": {"Vzz_1e21_V_per_m2": 16.6, "asymmetry": 0.04, "isotope": "33S", "quadrupole_coupling_size_MHz": 27.9, "highest_NQR_line_MHz": 14.0}}}, "structure": {"cell": {"a": 16.575, "b": 6.608, "c": 6.529}, "sites": [["K", "4c", 0.2113, 0.25, -0.0198], ["Pb", "4c", 0.4779, 0.25, 0.7836], ["P", "4c", 0.4024, 0.25, 0.28], ["S", "4c", 0.0235, 0.25, 0.1483], ["S", "4c", 0.3309, 0.25, 0.5333], ["S", "8d", 0.1221, 0.5026, 0.6031]], "relaxed_in": "r²SCAN+rVV10", "starting_structure": "a measured one from the Crystallography Open Database"}, "ground_state": {"method": "r²SCAN+rVV10", "program": "dft", "energy_above_hull_meV_per_atom": 0, "magnetic_order": "none"}, "run_times": {"this_property": ["r²SCAN+rVV10 single point with electric field gradients (28 atoms, 60 k-points): 24 s on 16 vCPUs (AMD EPYC)."]}}